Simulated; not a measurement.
{"formula": "TlNpBr6", "space_group": "C2/m", "property": "magnetic ground state among collinear orders", "method": {"name": "r²SCAN+rVV10", "program": "dft", "known_error": "On compounds of Ce, Yb and the actinides in our tests, it told rightly whether a magnet has a net moment or is an antiferromagnet in 29 of 41, and gave moments to 30 of 43 that have no magnetic order."}, "notes": ["The moments are spins alone, and a site's is that within a sphere whose radius is about 0.4 of its atom's shortest bond.", "A label such as Br1 counts that element's sites, in the structure's order.", "The values with spin–orbit coupling rest on a further run, with no atom moved and the spins started along c. All the others leave it out. A small change in an actinide's spin doesn't show that the coupling matters little.", "A partly filled 5f shell has several states in r²SCAN, and a calculation can end in one that is up to 0.1 eV per atom above the lowest, with another gap and another ranking of the magnetic orders.", "The moments on neptunium are the spins alone, without the orbital moment, which opposes the spin and is usually as large or larger. The real moments on neptunium, and their order, may be quite different, or they may vanish.", "r²SCAN puts the filled 5f levels of neptunium too high and the empty ones too low, so the real gap may be much wider than r²SCAN's, as it was by 1.5 to 2 eV in our tests of three dioxides.", "With spin–orbit coupling a gap in r²SCAN+rVV10 is usually too narrow, so it needn't be nearer the real one than the gap without."], "caution": "Some of these results are doubtful; see the notes after them.", "structure": {"cell": {"a": 7.915, "b": 10.909, "c": 6.769, "beta": 104.33}, "sites": [["Tl", "2a", 0, 0, 0], ["Np", "2d", 0, 0.5, 0.5], ["Br", "4i", 0.2189, 0, 0.651], ["Br", "8j", 0.1465, 0.3285, 0.7726]], "relaxed_in": "r²SCAN+rVV10", "starting_structure": "a calculated one from the Alexandria database"}, "values": {"magnetic_order": "antiferromagnetic", "kind_of_order_is_decided_in_this_method": true, "net_moment_μB_per_formula_unit": 0.0, "site_moments_μB": {"Np": [2.38, -2.38], "Br1": [0.07, -0.07], "Br2": [0.07, -0.07]}, "with_spin_orbit": {"sizes_of_spin_moments_μB": {"Np": 2.2}}, "without_it_on_the_same_k_points": {"sizes_of_spin_moments_μB": {"Np": 2.38}}, "list_of_orders": [{"order": "the ground state's order (spins opposed in none of the Np–Np pairs at 6.74 Å and all at 6.77 Å)", "energy_meV_per_magnetic_atom": -3.2}, {"order": "spins opposed in all of the Np–Np pairs at 6.74 Å and none at 6.77 Å", "energy_meV_per_magnetic_atom": -2.9}, {"order": "spins opposed in half of the Np–Np pairs at 6.74 Å and none at 6.77 Å", "energy_meV_per_magnetic_atom": -2.3}, {"order": "spins opposed in half of the Np–Np pairs at 6.74 Å and all at 6.77 Å", "energy_meV_per_magnetic_atom": -2.2}, {"order": "parallel spins", "energy_meV_per_magnetic_atom": 0}]}, "ground_state": {"method": "r²SCAN+rVV10", "program": "dft", "energy_above_hull_meV_per_atom": 61}, "notes_on_the_results": {"notes": ["By their coarse meshes of k-points, the list's energies can be several meV off.", "The crystal's relaxation moved far from the starting structure.", "Spins are parallel out to 6.74 Å, and opposed in all of the Np–Np pairs at 6.77 Å and in none at 7.91 Å. The spins form alternating (001) layers, 6.6 Å apart. With its spins parallel, the net moment is 2.00 μB per formula unit, which counts the spin outside the spheres too.", "This is the lowest state found from 11 collinear starts. The list's distances and energies, per Np, are from rougher runs with fewer k-points, on the structure relaxed from parallel spins. With the full k-points, and relaxed only where that promised a gain, this state lies 3.1 meV per Np below parallel spins. Relaxing this order promised next to no gain, so its structure is the one to which the parallel start relaxed. The list leaves out further states, from −1.9 up.", "A run with spin–orbit coupling can settle in several states, so it was started both afresh and from the saved density of a run without the coupling. The start from the density gives the values with the coupling, since it ended 42 meV per Np atom below the fresh start, which had a gap of 0.59 eV. These starts can't rule out a still lower state. Each run that read the density was on the DFT code, and its time includes a repeat of the run that saved it."]}}